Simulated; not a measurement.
{"formula": "Li3AcP2", "space_group": "P-3m1", "property": "refractive index and optical absorption", "method": {"name": "r²SCAN by independent particles, moved to HSE06's gap, without excitons, local fields, phonons or spin–orbit coupling", "program": "dft", "known_error": "In our tests on 54 crystals with direct gaps over 1.2 eV, it missed the refractive index measured below the gap by 3% on average, while Abbe numbers were about a quarter too high, and absorption near the edge was often only half the measured."}, "notes": ["The onsets share the error of HSE06's gap. In our tests on 150 semiconductors to which it gave 1 to 4 eV, HSE06 missed the measured gap by 0.3 eV on average, and was up to about 1 eV too narrow in ionic ones."], "caution": "Some of these results are doubtful; see the notes after them.", "structure": {"cell": {"a": 4.318, "c": 7.097}, "sites": [["Li", "1a", 0, 0, 0], ["Li", "2d", "1/3", "2/3", 0.1315], ["Ac", "1b", 0, 0, 0.5], ["P", "2d", "1/3", "2/3", 0.7691]], "relaxed_in": "r²SCAN", "starting_structure": "a guess, made by putting other elements into another crystal's structure, and relaxing or resizing it with learned potentials"}, "values": {"refractive_index_at_long_wavelengths": 3.02, "electronic_permittivity": 9.14, "refractive_index_at_589_nm": 3.49, "refractive_index_at_589_nm_by_polarisation": {"across c": 3.51, "along c": 3.46}, "birefringence_at_long_wavelengths": 0.021, "birefringence_at_589_nm": 0.056, "abbe_number": null, "onset_of_direct_absorption_at_1_per_μm_eV": 1.57, "onset_above_band_gap_eV": 0.3, "onset_of_direct_absorption_at_10_per_μm_eV": 1.82, "direct_absorption_at_589_nm_per_μm": 16, "efficiency_of_an_ideal_solar_cell_0.5_μm_thick_by_direct_absorption_percent": 23.4}, "ground_state": {"method": "r²SCAN", "program": "dft", "energy_above_hull_meV_per_atom": 0, "magnetic_order": "none"}, "notes_on_the_results": {"notes": ["Every transition is moved up by 0.26 eV, which makes the least direct gap 1.56 eV, as in HSE06. The band gap in HSE06 is 1.26 eV, and without phonons nothing is absorbed between the two.", "The transition across r²SCAN's least direct gap, at L, is allowed: its Kane energy 2|p|²/m is 1.58 eV, as a mean over polarisations (0.80 across c and 3.1 along c). Another strong transition lies only 0.06 eV higher, and isn't counted.", "The polarisations' onsets lie close together: their spread, from where one reaches 1 per μm to where all do, is 0.03 eV.", "Up to 9 eV, the mean ε₂, smoothed by 0.1 eV, has peaks of 8.7 at 3.3 eV and 14 at 5.3 eV.", "Light of 589 nm lies above the direct gap, so the index there is the real part of a complex one, which we haven't tested and which can change fast with the wavelength. The mean index doesn't rise from 656 nm to 486, where it is 3.59 and 3.33, so it has no Abbe number.", "Sunlight (AM1.5G) offers 37.0 mA/cm² above the band gap of 1.26 eV, of which a film 500 nm thick on a mirror, with no reflection at its front, absorbs 26.6 by direct transitions. With only the radiative loss of a perfect absorber with that gap, a film's efficiency would be 23.4%. With so indirect a gap a real film also absorbs with a phonon's help, as silicon does, and could be far more efficient.", "Spin–orbit coupling, which is left out, narrows the least direct gap by 0.10 eV, and may move the onsets by as much.", "The remaining notes are on the crystal's structure and ground state.", "At its size, the gap in r²SCAN is typically 20 to 40% too narrow, by our tests, and can be under half the real one."]}, "run_times": {"this_property": ["HSE06 single point with band energies (6 atoms, 196 k-points, bands at 3 k-points): 19 s on 16 vCPUs (Intel Xeon).", "r²SCAN single point with independent-particle optics, 2 runs (6 atoms, 196 k-points): 4 s (1 k-point for the optics, 22 empty bands) and 2.1 min (36 empty bands, k·p interpolation between the k-points) on 4 vCPUs (AMD EPYC).", "Together these used 14 vCPU-minutes."]}}